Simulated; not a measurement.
{"material": "amorphous Sc₀.₈La₀.₂O₁.₅ on GaN", "family": "amorphous insulators on GaN and silicon carbide", "design": {"channel": "GaN", "host": "Sc", "guest": "La", "share": 0.2, "nitrogen": 0}, "what": "one periodic stack of amorphous Sc₀.₈La₀.₂O₁.₅ and GaN(0001), with two interfaces", "formula": "Ga120La9Sc35H18N120O75", "method": "Quenched from the melt with the learned potential PET-MAD, and partly relaxed in r²SCAN with the channel's inner planes held. The barriers use this stack's line-up, HSE06 edges for the channel, and dielectric-dependent PBE0 edges for the vibrating glass. The channel is two mirrored halves, whose backs are capped with hydrogen and face each other across a gap.", "check_against_measurements": {"summary": "Barriers for holes were compared with 18 photoemission values from three groups, mostly of simple oxides on GaN. A change of insulator within one group's values was 0.63 eV off, against 1.03 eV for predicting no change, but among the metal oxides alone it was hardly better than predicting no change. Barriers for electrons failed the same check (1.6 eV off, no better than no change), and oxynitrides, the interface's own dipole and the other properties are unchecked.", "properties": {"barrier for holes": {"bar": "missed, with an error in a change of 0.63 eV, where 0.5 was allowed and predicting no change gives 1.03", "least_change_taken_as_resolved": "0.65 eV"}}, "failed": {"barrier for electrons": "an error in a change of 1.63 eV, against a bar of 0.50 and 1.60 for predicting no change"}}, "known_limit": "Against 12 measured cases on GaN and SiC, ten of this method's conduction edges were within about 0.8 eV, as often high as low. MgO's was about 3 eV too low, and that of an oxide of Al and Ti 1.5 eV too high. So a change in the barrier for electrons between insulators was no better than predicting none.", "caveats": ["By our own rule, a cell is partly crystallised if its cations' strongest Bragg peak is over half a perfect crystal's. Glassy ones have 0.15 to 0.4 of it, and some lie between.", "The hybrid's gaps of these glasses can miss those of real films by about 2 eV either way. Silica's is 9.9 eV against a measured 8.9 (Afanas'ev and Stesmans, 2000), and MgO's barriers on GaN are 2.3 eV for holes and 0.1 for electrons, against a measured 1.2 and 2.8 (Supardan and colleagues, 2019)."], "quench_ps": 13.8, "partly_crystallised": false, "strongest_bragg_peak_of_the_cations": 0.421, "barriers_ev": {"electrons": 2.007, "holes": 0.672}, "r2scan_gap_at_one_k_point_ev": 2.308, "largest_force_left_ev_angstrom": 0.069, "structure_from_learned_potential": {"lattice_angstrom": [[9.567, 5.524, 0.0], [-9.567, 5.524, 0.0], [0.0, 0.0, 47.006]], "sites_fractional": [["Ga", 0.0023, 0.5053, 0.5964], ["Ga", 0.165, 0.8331, 0.5989], ["Ga", 0.9981, 0.9991, 0.5973], ["Ga", 0.1681, 0.3377, 0.5953], ["Ga", 0.3323, 0.6697, 0.597], ["Ga", 0.3346, 0.1691, 0.5899], ["Ga", 0.5009, 0.5065, 0.5973], ["Ga", 0.6673, 0.8354, 0.5974], ["Ga", 0.5047, 0.0061, 0.5975], ["Ga", 0.6712, 0.3358, 0.5982], ["Ga", 0.8349, 0.6703, 0.5986], ["Ga", 0.8323, 0.168, 0.5956], ["N", 0.1681, 0.671, 0.583], ["N", 0.3335, 0.0005, 0.5841], ["N", 0.1662, 0.1677, 0.5833], ["N", 0.3344, 0.5045, 0.5826], ["N", 0.5002, 0.8364, 0.5837], ["N", 0.5029, 0.3376, 0.5843], ["N", 0.6691, 0.6699, 0.5837], ["N", 0.8336, 0.0014, 0.5829], ["N", 0.6674, 0.1702, 0.5826], ["N", 0.8339, 0.5036, 0.5835], ["N", 0.0014, 0.8349, 0.5835], ["N", 0.9998, 0.3361, 0.5828], ["Ga", 0.1669, 0.6672, 0.5417], ["Ga", 0.3331, 0.9976, 0.5414], ["Ga", 0.1646, 0.1663, 0.5409], ["Ga", 0.3339, 0.5013, 0.5414], ["Ga", 0.5003, 0.8334, 0.5421], ["Ga", 0.5027, 0.336, 0.5413], ["Ga", 0.6679, 0.6677, 0.5421], ["Ga", 0.8329, 0.9997, 0.5416], ["Ga", 0.6668, 0.1672, 0.5415], ["Ga", 0.8336, 0.501, 0.5421], ["Ga", 0.9999, 0.8328, 0.5422], ["Ga", 0.9995, 0.3339, 0.5414], ["N", 0.0, 0.5, 0.528], ["N", 0.1667, 0.8333, 0.528], ["N", 0.0, 0.0, 0.528], ["N", 0.1667, 0.3333, 0.528], ["N", 0.3333, 0.6667, 0.528], ["N", 0.3333, 0.1667, 0.528], ["N", 0.5, 0.5, 0.528], ["N", 0.6667, 0.8333, 0.528], ["N", 0.5, 0.0, 0.528], ["N", 0.6667, 0.3333, 0.528], ["N", 0.8333, 0.6667, 0.528], ["N", 0.8333, 0.1667, 0.528], ["Ga", 0.0, 0.5, 0.4864], ["Ga", 0.1667, 0.8333, 0.4864], ["Ga", 0.0, 0.0, 0.4864], ["Ga", 0.1667, 0.3333, 0.4864], ["Ga", 0.3333, 0.6667, 0.4864], ["Ga", 0.3333, 0.1667, 0.4864], ["Ga", 0.5, 0.5, 0.4864], ["Ga", 0.6667, 0.8333, 0.4864], ["Ga", 0.5, 0.0, 0.4864], ["Ga", 0.6667, 0.3333, 0.4864], ["Ga", 0.8333, 0.6667, 0.4864], ["Ga", 0.8333, 0.1667, 0.4864], ["N", 0.1667, 0.6667, 0.4728], ["N", 0.3333, 1.0, 0.4728], ["N", 0.1667, 0.1667, 0.4728], ["N", 0.3333, 0.5, 0.4728], ["N", 0.5, 0.8333, 0.4728], ["N", 0.5, 0.3333, 0.4728], ["N", 0.6667, 0.6667, 0.4728], ["N", 0.8333, 1.0, 0.4728], ["N", 0.6667, 0.1667, 0.4728], ["N", 0.8333, 0.5, 0.4728], ["N", 0.0, 0.8333, 0.4728], ["N", 1.0, 0.3333, 0.4728], ["Ga", 0.1667, 0.6667, 0.4311], ["Ga", 0.3333, 1.0, 0.4311], ["Ga", 0.1667, 0.1667, 0.4311], ["Ga", 0.3333, 0.5, 0.4311], ["Ga", 0.5, 0.8333, 0.4311], ["Ga", 0.5, 0.3333, 0.4311], ["Ga", 0.6667, 0.6667, 0.4311], ["Ga", 0.8333, 1.0, 0.4311], ["Ga", 0.6667, 0.1667, 0.4311], ["Ga", 0.8333, 0.5, 0.4311], ["Ga", 0.0, 0.8333, 0.4311], ["Ga", 1.0, 0.3333, 0.4311], ["N", 0.0, 0.5, 0.4175], ["N", 0.1667, 0.8333, 0.4175], ["N", 0.0, 0.0, 0.4175], ["N", 0.1667, 0.3333, 0.4175], ["N", 0.3333, 0.6667, 0.4175], ["N", 0.3333, 0.1667, 0.4175], ["N", 0.5, 0.5, 0.4175], ["N", 0.6667, 0.8333, 0.4175], ["N", 0.5, 0.0, 0.4175], ["N", 0.6667, 0.3333, 0.4175], ["N", 0.8333, 0.6667, 0.4175], ["N", 0.8333, 0.1667, 0.4175], ["Ga", 0.0, 0.5, 0.3759], ["Ga", 0.1667, 0.8333, 0.3759], ["Ga", 0.0, 0.0, 0.3759], ["Ga", 0.1667, 0.3333, 0.3759], ["Ga", 0.3333, 0.6667, 0.3759], ["Ga", 0.3333, 0.1667, 0.3759], ["Ga", 0.5, 0.5, 0.3759], ["Ga", 0.6667, 0.8333, 0.3759], ["Ga", 0.5, 0.0, 0.3759], ["Ga", 0.6667, 0.3333, 0.3759], ["Ga", 0.8333, 0.6667, 0.3759], ["Ga", 0.8333, 0.1667, 0.3759], ["N", 0.1667, 0.6667, 0.3623], ["N", 0.3333, 1.0, 0.3623], ["N", 0.1667, 0.1667, 0.3623], ["N", 0.3333, 0.5, 0.3623], ["N", 0.5, 0.8333, 0.3623], ["N", 0.5, 0.3333, 0.3623], ["N", 0.6667, 0.6667, 0.3623], ["N", 0.8333, 1.0, 0.3623], ["N", 0.6667, 0.1667, 0.3623], ["N", 0.8333, 0.5, 0.3623], ["N", 0.0, 0.8333, 0.3623], ["N", 1.0, 0.3333, 0.3623], ["H", 0.3333, 1.0, 0.3406], ["H", 0.1667, 0.1667, 0.3406], ["H", 0.3333, 0.5, 0.3406], ["H", 0.5, 0.8333, 0.3406], ["H", 0.6667, 0.6667, 0.3406], ["H", 0.6667, 0.1667, 0.3406], ["H", 0.8333, 0.5, 0.3406], ["H", 0.0, 0.8333, 0.3406], ["H", 1.0, 0.3333, 0.3406], ["Ga", 0.0011, 0.5155, 0.0031], ["Ga", 0.1536, 0.8198, 0.0025], ["Ga", 0.0023, 0.0055, 0.001], ["Ga", 0.1716, 0.3417, 0.9989], ["Ga", 0.3374, 0.6704, 0.0002], ["Ga", 0.3363, 0.1685, 0.9985], ["Ga", 0.5084, 0.5038, 0.9971], ["Ga", 0.6704, 0.8334, 0.9995], ["Ga", 0.4946, 0.9975, 0.9968], ["Ga", 0.6724, 0.3327, 0.0012], ["Ga", 0.8486, 0.6676, 0.0043], ["Ga", 0.832, 0.1639, 0.9988], ["N", 0.1748, 0.6676, 0.0162], ["N", 0.3263, 0.9948, 0.0114], ["N", 0.1717, 0.1742, 0.0127], ["N", 0.3421, 0.5044, 0.0125], ["N", 0.5045, 0.8372, 0.0127], ["N", 0.5029, 0.334, 0.0124], ["N", 0.6756, 0.6679, 0.0124], ["N", 0.8339, 0.0007, 0.014], ["N", 0.6626, 0.1608, 0.0126], ["N", 0.8294, 0.4949, 0.0171], ["N", 0.0026, 0.8432, 0.0161], ["N", 0.0002, 0.3401, 0.0112], ["Ga", 0.1683, 0.6668, 0.0568], ["Ga", 0.3333, 1.0, 0.0544], ["Ga", 0.1679, 0.1679, 0.0548], ["Ga", 0.3349, 0.5006, 0.0546], ["Ga", 0.5007, 0.8346, 0.0546], ["Ga", 0.5004, 0.334, 0.0546], ["Ga", 0.6669, 0.6666, 0.0549], ["Ga", 0.8331, 0.9998, 0.0553], ["Ga", 0.6659, 0.1652, 0.0546], ["Ga", 0.8323, 0.4986, 0.0574], ["Ga", 0.0007, 0.8354, 0.0569], ["Ga", 1.0, 0.3336, 0.0545], ["N", 0.0, 0.5, 0.0689], ["N", 0.1667, 0.8333, 0.0689], ["N", 0.0, 0.0, 0.0689], ["N", 0.1667, 0.3333, 0.0689], ["N", 0.3333, 0.6667, 0.0689], ["N", 0.3333, 0.1667, 0.0689], ["N", 0.5, 0.5, 0.0689], ["N", 0.6667, 0.8333, 0.0689], ["N", 0.5, 0.0, 0.0689], ["N", 0.6667, 0.3333, 0.0689], ["N", 0.8333, 0.6667, 0.0689], ["N", 0.8333, 0.1667, 0.0689], ["Ga", 0.0, 0.5, 0.1105], ["Ga", 0.1667, 0.8333, 0.1105], ["Ga", 0.0, 0.0, 0.1105], ["Ga", 0.1667, 0.3333, 0.1105], ["Ga", 0.3333, 0.6667, 0.1105], ["Ga", 0.3333, 0.1667, 0.1105], ["Ga", 0.5, 0.5, 0.1105], ["Ga", 0.6667, 0.8333, 0.1105], ["Ga", 0.5, 0.0, 0.1105], ["Ga", 0.6667, 0.3333, 0.1105], ["Ga", 0.8333, 0.6667, 0.1105], ["Ga", 0.8333, 0.1667, 0.1105], ["N", 0.1667, 0.6667, 0.1241], ["N", 0.3333, 1.0, 0.1241], ["N", 0.1667, 0.1667, 0.1241], ["N", 0.3333, 0.5, 0.1241], ["N", 0.5, 0.8333, 0.1241], ["N", 0.5, 0.3333, 0.1241], ["N", 0.6667, 0.6667, 0.1241], ["N", 0.8333, 1.0, 0.1241], ["N", 0.6667, 0.1667, 0.1241], ["N", 0.8333, 0.5, 0.1241], ["N", 0.0, 0.8333, 0.1241], ["N", 1.0, 0.3333, 0.1241], ["Ga", 0.1667, 0.6667, 0.1658], ["Ga", 0.3333, 1.0, 0.1658], ["Ga", 0.1667, 0.1667, 0.1658], ["Ga", 0.3333, 0.5, 0.1658], ["Ga", 0.5, 0.8333, 0.1658], ["Ga", 0.5, 0.3333, 0.1658], ["Ga", 0.6667, 0.6667, 0.1658], ["Ga", 0.8333, 1.0, 0.1658], ["Ga", 0.6667, 0.1667, 0.1658], ["Ga", 0.8333, 0.5, 0.1658], ["Ga", 0.0, 0.8333, 0.1658], ["Ga", 1.0, 0.3333, 0.1658], ["N", 0.0, 0.5, 0.1794], ["N", 0.1667, 0.8333, 0.1794], ["N", 0.0, 0.0, 0.1794], ["N", 0.1667, 0.3333, 0.1794], ["N", 0.3333, 0.6667, 0.1794], ["N", 0.3333, 0.1667, 0.1794], ["N", 0.5, 0.5, 0.1794], ["N", 0.6667, 0.8333, 0.1794], ["N", 0.5, 0.0, 0.1794], ["N", 0.6667, 0.3333, 0.1794], ["N", 0.8333, 0.6667, 0.1794], ["N", 0.8333, 0.1667, 0.1794], ["Ga", 0.0, 0.5, 0.221], ["Ga", 0.1667, 0.8333, 0.221], ["Ga", 0.0, 0.0, 0.221], ["Ga", 0.1667, 0.3333, 0.221], ["Ga", 0.3333, 0.6667, 0.221], ["Ga", 0.3333, 0.1667, 0.221], ["Ga", 0.5, 0.5, 0.221], ["Ga", 0.6667, 0.8333, 0.221], ["Ga", 0.5, 0.0, 0.221], ["Ga", 0.6667, 0.3333, 0.221], ["Ga", 0.8333, 0.6667, 0.221], ["Ga", 0.8333, 0.1667, 0.221], ["N", 0.1667, 0.6667, 0.2346], ["N", 0.3333, 1.0, 0.2346], ["N", 0.1667, 0.1667, 0.2346], ["N", 0.3333, 0.5, 0.2346], ["N", 0.5, 0.8333, 0.2346], ["N", 0.5, 0.3333, 0.2346], ["N", 0.6667, 0.6667, 0.2346], ["N", 0.8333, 1.0, 0.2346], ["N", 0.6667, 0.1667, 0.2346], ["N", 0.8333, 0.5, 0.2346], ["N", 0.0, 0.8333, 0.2346], ["N", 1.0, 0.3333, 0.2346], ["H", 0.3333, 1.0, 0.2563], ["H", 0.1667, 0.1667, 0.2563], ["H", 0.3333, 0.5, 0.2563], ["H", 0.5, 0.8333, 0.2563], ["H", 0.6667, 0.6667, 0.2563], ["H", 0.6667, 0.1667, 0.2563], ["H", 0.8333, 0.5, 0.2563], ["H", 0.0, 0.8333, 0.2563], ["H", 1.0, 0.3333, 0.2563], ["La", 0.0803, 0.533, 0.8685], ["O", 0.185, 0.8584, 0.7404], ["Sc", 0.178, 0.1908, 0.7035], ["Sc", 0.5195, 0.3453, 0.7133], ["O", 0.4373, 0.6547, 0.9165], ["O", 0.1544, 0.4905, 0.6831], ["Sc", 0.8376, 0.01, 0.6585], ["Sc", 0.8249, 0.2468, 0.8378], ["Sc", 0.6502, 0.1769, 0.6657], ["O", 0.8498, 0.9974, 0.7959], ["O", 0.358, 0.4165, 0.8482], ["O", 0.8261, 0.1352, 0.9604], ["O", 0.6883, 0.3345, 0.6367], ["O", 0.6584, 0.9877, 0.6841], ["Sc", 0.8417, 0.5018, 0.6596], ["O", 0.6572, 0.8206, 0.9596], ["Sc", 0.5594, 0.1427, 0.8733], ["O", 0.1065, 0.2616, 0.7943], ["O", 0.8559, 0.3396, 0.6826], ["O", 0.9983, 0.6665, 0.9785], ["O", 0.1564, 0.8244, 0.6378], ["O", 0.0102, 0.5097, 0.636], ["O", 0.3272, 0.6768, 0.6369], ["O", 0.6151, 0.6545, 0.8769], ["O", 0.0076, 0.0049, 0.962], ["O", 0.1501, 0.0384, 0.7921], ["Sc", 0.051, 0.8878, 0.7635], ["O", 0.4619, 0.6768, 0.6869], ["Sc", 0.2265, 0.519, 0.9348], ["O", 0.9929, 0.1773, 0.6861], ["O", 0.9849, 0.9864, 0.636], ["Sc", 0.1401, 0.239, 0.8792], ["O", 0.983, 0.6708, 0.8788], ["Sc", 0.6771, 0.1881, 0.7507], ["O", 0.3072, 0.6396, 0.851], ["Sc", 0.5079, 0.839, 0.9389], ["Sc", 0.8407, 0.9795, 0.9359], ["O", 0.4896, 0.5208, 0.6356], ["Sc", 0.8533, 0.9746, 0.722], ["O", 0.564, 0.2052, 0.915], ["Sc", 0.5634, 0.3547, 0.9407], ["O", 0.3542, 0.1849, 0.9583], ["O", 0.2089, 0.4325, 0.8944], ["La", 0.652, 0.6539, 0.6713], ["O", 0.197, 0.1344, 0.8484], ["La", 0.3435, 0.5416, 0.8054], ["O", 0.5202, 0.0199, 0.6363], ["O", 0.5744, 0.7073, 0.8058], ["O", 0.0045, 0.5009, 0.7409], ["La", 0.8425, 0.5895, 0.7301], ["O", 0.5393, 0.5113, 0.9579], ["O", 0.6646, 0.8439, 0.637], ["La", 0.8162, 0.2729, 0.9256], ["La", 0.7222, 0.8974, 0.8627], ["La", 0.132, 0.9298, 0.8762], ["O", 0.7001, 0.4891, 0.6887], ["Sc", 0.3689, 0.5252, 0.7205], ["O", 0.3464, 0.8464, 0.6881], ["Sc", 0.6343, 0.6559, 0.9226], ["O", 0.3192, 0.6829, 0.9617], ["O", 0.4666, 0.9829, 0.957], ["O", 0.5543, 0.2892, 0.8482], ["O", 0.9844, 0.2184, 0.8495], ["O", 0.5087, 0.1774, 0.6909], ["La", 0.7401, 0.5142, 0.8639], ["Sc", 0.7111, 0.8139, 0.7772], ["Sc", 0.9317, 0.1759, 0.7738], ["O", 0.9283, 0.9177, 0.8503], ["O", 0.4986, 0.0208, 0.7385], ["Sc", 0.4004, 0.57, 0.8757], ["O", 0.1598, 0.5842, 0.7918], ["Sc", 0.3614, 0.0431, 0.9269], ["O", 0.672, 0.9558, 0.9101], ["O", 0.9756, 0.6753, 0.7759], ["O", 0.0399, 0.5061, 0.9232], ["Sc", 0.9556, 0.4954, 0.7908], ["O", 0.7176, 0.3601, 0.9626], ["O", 0.3303, 0.1902, 0.7316], ["O", 0.3872, 0.3489, 0.7924], ["O", 0.6951, 0.5089, 0.9131], ["O", 0.9051, 0.4671, 0.8315], ["O", 0.3485, 0.3761, 0.6884], ["Sc", 0.3323, 0.0136, 0.7111], ["O", 0.8536, 0.8699, 0.6864], ["Sc", 0.16, 0.1698, 0.9409], ["O", 0.8475, 0.1796, 0.7355], ["Sc", 0.2309, 0.2203, 0.7671], ["O", 0.8323, 0.8048, 0.9183], ["Sc", 0.5, 0.8577, 0.7207], ["O", 0.1684, 0.3466, 0.6341], ["O", 0.9977, 0.1414, 0.912], ["Sc", 0.3216, 0.4937, 0.6578], ["Sc", 0.0007, 0.3338, 0.655], ["O", 0.6679, 0.8894, 0.7428], ["O", 0.6733, 0.3563, 0.7419], ["O", 0.7962, 0.3202, 0.8773], ["O", 0.5439, 0.532, 0.7289], ["La", 0.9601, 0.682, 0.9298], ["Sc", 0.3813, 0.2718, 0.8305], ["O", 0.8493, 0.8009, 0.7483], ["Sc", 0.0271, 0.8637, 0.6634], ["O", 0.8379, 0.1675, 0.6351], ["Sc", 0.1729, 0.6845, 0.6659], ["O", 0.9992, 0.6743, 0.6842], ["O", 0.2492, 0.1652, 0.9049], ["O", 0.1613, 0.8878, 0.9247], ["O", 0.1718, 0.0155, 0.688], ["O", 0.3554, 0.6823, 0.7426], ["O", 0.0388, 0.0718, 0.742], ["O", 0.8346, 0.6659, 0.638], ["O", 0.3682, 0.9923, 0.8841], ["O", 0.1844, 0.351, 0.9591], ["Sc", 0.179, 0.6808, 0.7542], ["O", 0.6589, 0.0671, 0.8487], ["Sc", 0.4948, 0.8515, 0.6578], ["Sc", 0.0074, 0.3553, 0.7154], ["Sc", 0.0315, 0.0773, 0.8219], ["O", 0.8184, 0.2626, 0.7894], ["O", 0.1819, 0.3503, 0.7347]]}, "structure_after_r2scan": {"lattice_angstrom": [[9.567, 5.524, 0.0], [-9.567, 5.524, 0.0], [0.0, 0.0, 47.006]], "sites_fractional": [["Ga", 0.0018, 0.5042, 0.5967], ["Ga", 0.1641, 0.8316, 0.599], ["Ga", 0.9984, 0.9974, 0.5966], ["Ga", 0.1673, 0.3363, 0.5955], ["Ga", 0.3317, 0.6692, 0.5971], ["Ga", 0.3342, 0.1681, 0.5906], ["Ga", 0.5007, 0.5056, 0.5975], ["Ga", 0.6654, 0.8332, 0.5972], ["Ga", 0.5045, 0.0049, 0.598], ["Ga", 0.6707, 0.3345, 0.5983], ["Ga", 0.8339, 0.6688, 0.5989], ["Ga", 0.8317, 0.1674, 0.5956], ["N", 0.1674, 0.6698, 0.5831], ["N", 0.3333, 0.9996, 0.5843], ["N", 0.1661, 0.1669, 0.5832], ["N", 0.3339, 0.5036, 0.5828], ["N", 0.4995, 0.8356, 0.5837], ["N", 0.5024, 0.3366, 0.5843], ["N", 0.6687, 0.6689, 0.5835], ["N", 0.8328, 0.0003, 0.583], ["N", 0.6666, 0.1689, 0.5827], ["N", 0.8337, 0.5026, 0.5837], ["N", 0.0007, 0.8328, 0.5834], ["N", 0.9994, 0.3353, 0.5828], ["Ga", 0.1668, 0.667, 0.5419], ["Ga", 0.3331, 0.9975, 0.5417], ["Ga", 0.1649, 0.1664, 0.541], ["Ga", 0.3339, 0.5013, 0.5417], ["Ga", 0.5001, 0.8335, 0.5422], ["Ga", 0.5026, 0.3359, 0.5416], ["Ga", 0.6679, 0.6676, 0.5422], ["Ga", 0.8327, 0.9996, 0.5418], ["Ga", 0.6665, 0.167, 0.5417], ["Ga", 0.8336, 0.5009, 0.5423], ["Ga", 0.9997, 0.8323, 0.5422], ["Ga", 0.9995, 0.334, 0.5416], ["N", 0.0, 0.5, 0.528], ["N", 0.1667, 0.8333, 0.528], ["N", 0.0, 0.0, 0.528], ["N", 0.1667, 0.3333, 0.528], ["N", 0.3333, 0.6667, 0.528], ["N", 0.3333, 0.1667, 0.528], ["N", 0.5, 0.5, 0.528], ["N", 0.6667, 0.8333, 0.528], ["N", 0.5, 0.0, 0.528], ["N", 0.6667, 0.3333, 0.528], ["N", 0.8333, 0.6667, 0.528], ["N", 0.8333, 0.1667, 0.528], ["Ga", 0.0, 0.5, 0.4864], ["Ga", 0.1667, 0.8333, 0.4864], ["Ga", 0.0, 0.0, 0.4864], ["Ga", 0.1667, 0.3333, 0.4864], ["Ga", 0.3333, 0.6667, 0.4864], ["Ga", 0.3333, 0.1667, 0.4864], ["Ga", 0.5, 0.5, 0.4864], ["Ga", 0.6667, 0.8333, 0.4864], ["Ga", 0.5, 0.0, 0.4864], ["Ga", 0.6667, 0.3333, 0.4864], ["Ga", 0.8333, 0.6667, 0.4864], ["Ga", 0.8333, 0.1667, 0.4864], ["N", 0.1667, 0.6667, 0.4728], ["N", 0.3333, 1.0, 0.4728], ["N", 0.1667, 0.1667, 0.4728], ["N", 0.3333, 0.5, 0.4728], ["N", 0.5, 0.8333, 0.4728], ["N", 0.5, 0.3333, 0.4728], ["N", 0.6667, 0.6667, 0.4728], ["N", 0.8333, 1.0, 0.4728], ["N", 0.6667, 0.1667, 0.4728], ["N", 0.8333, 0.5, 0.4728], ["N", 0.0, 0.8333, 0.4728], ["N", 1.0, 0.3333, 0.4728], ["Ga", 0.1667, 0.6667, 0.4311], ["Ga", 0.3333, 1.0, 0.4311], ["Ga", 0.1667, 0.1667, 0.4311], ["Ga", 0.3333, 0.5, 0.4311], ["Ga", 0.5, 0.8333, 0.4311], ["Ga", 0.5, 0.3333, 0.4311], ["Ga", 0.6667, 0.6667, 0.4311], ["Ga", 0.8333, 1.0, 0.4311], ["Ga", 0.6667, 0.1667, 0.4311], ["Ga", 0.8333, 0.5, 0.4311], ["Ga", 0.0, 0.8333, 0.4311], ["Ga", 1.0, 0.3333, 0.4311], ["N", 0.0, 0.5, 0.4175], ["N", 0.1667, 0.8333, 0.4175], ["N", 0.0, 0.0, 0.4175], ["N", 0.1667, 0.3333, 0.4175], ["N", 0.3333, 0.6667, 0.4175], ["N", 0.3333, 0.1667, 0.4175], ["N", 0.5, 0.5, 0.4175], ["N", 0.6667, 0.8333, 0.4175], ["N", 0.5, 0.0, 0.4175], ["N", 0.6667, 0.3333, 0.4175], ["N", 0.8333, 0.6667, 0.4175], ["N", 0.8333, 0.1667, 0.4175], ["Ga", 0.0, 0.5, 0.3759], ["Ga", 0.1667, 0.8333, 0.3759], ["Ga", 0.0, 0.0, 0.3759], ["Ga", 0.1667, 0.3333, 0.3759], ["Ga", 0.3333, 0.6667, 0.3759], ["Ga", 0.3333, 0.1667, 0.3759], ["Ga", 0.5, 0.5, 0.3759], ["Ga", 0.6667, 0.8333, 0.3759], ["Ga", 0.5, 0.0, 0.3759], ["Ga", 0.6667, 0.3333, 0.3759], ["Ga", 0.8333, 0.6667, 0.3759], ["Ga", 0.8333, 0.1667, 0.3759], ["N", 0.1667, 0.6667, 0.3623], ["N", 0.3333, 1.0, 0.3623], ["N", 0.1667, 0.1667, 0.3623], ["N", 0.3333, 0.5, 0.3623], ["N", 0.5, 0.8333, 0.3623], ["N", 0.5, 0.3333, 0.3623], ["N", 0.6667, 0.6667, 0.3623], ["N", 0.8333, 1.0, 0.3623], ["N", 0.6667, 0.1667, 0.3623], ["N", 0.8333, 0.5, 0.3623], ["N", 0.0, 0.8333, 0.3623], ["N", 1.0, 0.3333, 0.3623], ["H", 0.3333, 1.0, 0.3406], ["H", 0.1667, 0.1667, 0.3406], ["H", 0.3333, 0.5, 0.3406], ["H", 0.5, 0.8333, 0.3406], ["H", 0.6667, 0.6667, 0.3406], ["H", 0.6667, 0.1667, 0.3406], ["H", 0.8333, 0.5, 0.3406], ["H", 0.0, 0.8333, 0.3406], ["H", 1.0, 0.3333, 0.3406], ["Ga", 0.999, 0.513, 0.0025], ["Ga", 0.1515, 0.8169, 0.0016], ["Ga", 0.0, 0.0025, 0.0017], ["Ga", 0.17, 0.3391, 0.9993], ["Ga", 0.3343, 0.6658, 0.9995], ["Ga", 0.3333, 0.165, 0.998], ["Ga", 0.5061, 0.4998, 0.9969], ["Ga", 0.6661, 0.8299, 0.9994], ["Ga", 0.4914, 0.9932, 0.996], ["Ga", 0.6721, 0.33, 0.0007], ["Ga", 0.8469, 0.6658, 0.0032], ["Ga", 0.8276, 0.159, 0.9992], ["N", 0.1726, 0.6652, 0.0159], ["N", 0.3244, 0.9924, 0.0113], ["N", 0.1702, 0.1716, 0.0131], ["N", 0.3407, 0.5016, 0.0127], ["N", 0.5006, 0.8335, 0.0127], ["N", 0.5014, 0.3302, 0.0122], ["N", 0.6735, 0.665, 0.0122], ["N", 0.831, 0.9964, 0.0144], ["N", 0.6592, 0.1575, 0.0128], ["N", 0.8281, 0.4935, 0.0168], ["N", 0.001, 0.8394, 0.016], ["N", 0.9975, 0.3369, 0.0112], ["Ga", 0.1683, 0.6668, 0.0564], ["Ga", 0.3329, 0.9994, 0.054], ["Ga", 0.1681, 0.1678, 0.0547], ["Ga", 0.3349, 0.5006, 0.0544], ["Ga", 0.5, 0.8342, 0.0543], ["Ga", 0.5001, 0.3333, 0.0541], ["Ga", 0.6669, 0.6663, 0.0545], ["Ga", 0.8325, 0.9991, 0.0553], ["Ga", 0.665, 0.1646, 0.0544], ["Ga", 0.8321, 0.4986, 0.057], ["Ga", 0.0004, 0.8348, 0.0566], ["Ga", 0.9995, 0.3335, 0.0543], ["N", 0.0, 0.5, 0.0689], ["N", 0.1667, 0.8333, 0.0689], ["N", 0.0, 0.0, 0.0689], ["N", 0.1667, 0.3333, 0.0689], ["N", 0.3333, 0.6667, 0.0689], ["N", 0.3333, 0.1667, 0.0689], ["N", 0.5, 0.5, 0.0689], ["N", 0.6667, 0.8333, 0.0689], ["N", 0.5, 0.0, 0.0689], ["N", 0.6667, 0.3333, 0.0689], ["N", 0.8333, 0.6667, 0.0689], ["N", 0.8333, 0.1667, 0.0689], ["Ga", 0.0, 0.5, 0.1105], ["Ga", 0.1667, 0.8333, 0.1105], ["Ga", 0.0, 0.0, 0.1105], ["Ga", 0.1667, 0.3333, 0.1105], ["Ga", 0.3333, 0.6667, 0.1105], ["Ga", 0.3333, 0.1667, 0.1105], ["Ga", 0.5, 0.5, 0.1105], ["Ga", 0.6667, 0.8333, 0.1105], ["Ga", 0.5, 0.0, 0.1105], ["Ga", 0.6667, 0.3333, 0.1105], ["Ga", 0.8333, 0.6667, 0.1105], ["Ga", 0.8333, 0.1667, 0.1105], ["N", 0.1667, 0.6667, 0.1241], ["N", 0.3333, 1.0, 0.1241], ["N", 0.1667, 0.1667, 0.1241], ["N", 0.3333, 0.5, 0.1241], ["N", 0.5, 0.8333, 0.1241], ["N", 0.5, 0.3333, 0.1241], ["N", 0.6667, 0.6667, 0.1241], ["N", 0.8333, 1.0, 0.1241], ["N", 0.6667, 0.1667, 0.1241], ["N", 0.8333, 0.5, 0.1241], ["N", 0.0, 0.8333, 0.1241], ["N", 1.0, 0.3333, 0.1241], ["Ga", 0.1667, 0.6667, 0.1658], ["Ga", 0.3333, 1.0, 0.1658], ["Ga", 0.1667, 0.1667, 0.1658], ["Ga", 0.3333, 0.5, 0.1658], ["Ga", 0.5, 0.8333, 0.1658], ["Ga", 0.5, 0.3333, 0.1658], ["Ga", 0.6667, 0.6667, 0.1658], ["Ga", 0.8333, 1.0, 0.1658], ["Ga", 0.6667, 0.1667, 0.1658], ["Ga", 0.8333, 0.5, 0.1658], ["Ga", 0.0, 0.8333, 0.1658], ["Ga", 1.0, 0.3333, 0.1658], ["N", 0.0, 0.5, 0.1794], ["N", 0.1667, 0.8333, 0.1794], ["N", 0.0, 0.0, 0.1794], ["N", 0.1667, 0.3333, 0.1794], ["N", 0.3333, 0.6667, 0.1794], ["N", 0.3333, 0.1667, 0.1794], ["N", 0.5, 0.5, 0.1794], ["N", 0.6667, 0.8333, 0.1794], ["N", 0.5, 0.0, 0.1794], ["N", 0.6667, 0.3333, 0.1794], ["N", 0.8333, 0.6667, 0.1794], ["N", 0.8333, 0.1667, 0.1794], ["Ga", 0.0, 0.5, 0.221], ["Ga", 0.1667, 0.8333, 0.221], ["Ga", 0.0, 0.0, 0.221], ["Ga", 0.1667, 0.3333, 0.221], ["Ga", 0.3333, 0.6667, 0.221], ["Ga", 0.3333, 0.1667, 0.221], ["Ga", 0.5, 0.5, 0.221], ["Ga", 0.6667, 0.8333, 0.221], ["Ga", 0.5, 0.0, 0.221], ["Ga", 0.6667, 0.3333, 0.221], ["Ga", 0.8333, 0.6667, 0.221], ["Ga", 0.8333, 0.1667, 0.221], ["N", 0.1667, 0.6667, 0.2346], ["N", 0.3333, 1.0, 0.2346], ["N", 0.1667, 0.1667, 0.2346], ["N", 0.3333, 0.5, 0.2346], ["N", 0.5, 0.8333, 0.2346], ["N", 0.5, 0.3333, 0.2346], ["N", 0.6667, 0.6667, 0.2346], ["N", 0.8333, 1.0, 0.2346], ["N", 0.6667, 0.1667, 0.2346], ["N", 0.8333, 0.5, 0.2346], ["N", 0.0, 0.8333, 0.2346], ["N", 1.0, 0.3333, 0.2346], ["H", 0.3333, 1.0, 0.2563], ["H", 0.1667, 0.1667, 0.2563], ["H", 0.3333, 0.5, 0.2563], ["H", 0.5, 0.8333, 0.2563], ["H", 0.6667, 0.6667, 0.2563], ["H", 0.6667, 0.1667, 0.2563], ["H", 0.8333, 0.5, 0.2563], ["H", 0.0, 0.8333, 0.2563], ["H", 1.0, 0.3333, 0.2563], ["La", 0.0676, 0.4985, 0.8674], ["O", 0.1842, 0.8617, 0.7403], ["Sc", 0.1795, 0.1921, 0.7018], ["Sc", 0.5186, 0.3444, 0.7133], ["O", 0.4303, 0.6396, 0.9154], ["O", 0.1553, 0.4902, 0.6828], ["Sc", 0.8371, 0.0036, 0.6557], ["Sc", 0.8083, 0.2373, 0.8359], ["Sc", 0.6517, 0.1768, 0.6659], ["O", 0.8494, 0.9894, 0.8002], ["O", 0.455, 0.4488, 0.8447], ["O", 0.8063, 0.1149, 0.9618], ["O", 0.6881, 0.3328, 0.6368], ["O", 0.6636, 0.9858, 0.6853], ["Sc", 0.8412, 0.5006, 0.6599], ["O", 0.6434, 0.81, 0.9601], ["Sc", 0.555, 0.1251, 0.8729], ["O", 0.0879, 0.2551, 0.7919], ["O", 0.8565, 0.34, 0.6823], ["O", 0.9964, 0.6636, 0.9775], ["O", 0.1545, 0.8215, 0.6378], ["O", 0.01, 0.5079, 0.6361], ["O", 0.3277, 0.6773, 0.6368], ["O", 0.6258, 0.6588, 0.879], ["O", 0.005, 0.0042, 0.963], ["O", 0.1464, 0.0398, 0.7922], ["Sc", 0.0476, 0.8818, 0.765], ["O", 0.4596, 0.6743, 0.6863], ["Sc", 0.2276, 0.5038, 0.933], ["O", 0.9866, 0.1733, 0.6858], ["O", 0.9867, 0.9843, 0.6352], ["Sc", 0.0963, 0.1923, 0.8804], ["O", 0.9696, 0.6529, 0.8764], ["Sc", 0.6738, 0.1893, 0.7513], ["O", 0.3009, 0.5964, 0.8507], ["Sc", 0.4976, 0.8265, 0.9375], ["Sc", 0.8284, 0.9627, 0.9369], ["O", 0.4919, 0.5218, 0.6356], ["Sc", 0.848, 0.0086, 0.7167], ["O", 0.5494, 0.1907, 0.9144], ["Sc", 0.5603, 0.3416, 0.9406], ["O", 0.3439, 0.1754, 0.9577], ["O", 0.2189, 0.3934, 0.8948], ["La", 0.6527, 0.6526, 0.6728], ["O", 0.2126, 0.1633, 0.8475], ["La", 0.3622, 0.5476, 0.8058], ["O", 0.5221, 0.0174, 0.6368], ["O", 0.5896, 0.7287, 0.8096], ["O", 0.0114, 0.5051, 0.7414], ["La", 0.843, 0.5864, 0.7315], ["O", 0.5347, 0.4988, 0.9582], ["O", 0.6624, 0.8414, 0.6367], ["La", 0.8094, 0.2485, 0.9247], ["La", 0.7096, 0.8784, 0.8568], ["La", 0.129, 0.9092, 0.8741], ["O", 0.7009, 0.4859, 0.6893], ["Sc", 0.3675, 0.5267, 0.7199], ["O", 0.3481, 0.846, 0.6885], ["Sc", 0.632, 0.646, 0.9234], ["O", 0.3126, 0.6653, 0.9611], ["O", 0.4538, 0.9681, 0.9569], ["O", 0.5585, 0.2591, 0.8436], ["O", 0.9883, 0.2444, 0.8492], ["O", 0.5107, 0.1764, 0.6913], ["La", 0.7185, 0.4921, 0.863], ["Sc", 0.7167, 0.818, 0.7778], ["Sc", 0.9124, 0.1508, 0.7727], ["O", 0.9526, 0.9727, 0.8584], ["O", 0.4946, 0.0191, 0.7391], ["Sc", 0.4034, 0.5395, 0.876], ["O", 0.1713, 0.5798, 0.7919], ["Sc", 0.3439, 0.0278, 0.9257], ["O", 0.6652, 0.9432, 0.9103], ["O", 0.0006, 0.6777, 0.7775], ["O", 0.0379, 0.4811, 0.9199], ["Sc", 0.9675, 0.4885, 0.7905], ["O", 0.7183, 0.3518, 0.9622], ["O", 0.323, 0.187, 0.7306], ["O", 0.3751, 0.3453, 0.7901], ["O", 0.6835, 0.4926, 0.9126], ["O", 0.8988, 0.4545, 0.8299], ["O", 0.348, 0.3744, 0.6875], ["Sc", 0.3291, 0.0109, 0.7112], ["O", 0.8538, 0.8733, 0.6859], ["Sc", 0.1495, 0.1633, 0.9413], ["O", 0.846, 0.1902, 0.7342], ["Sc", 0.219, 0.2181, 0.7655], ["O", 0.8308, 0.7853, 0.9254], ["Sc", 0.5049, 0.8622, 0.722], ["O", 0.1671, 0.3439, 0.6341], ["O", 0.9765, 0.1414, 0.9159], ["Sc", 0.3228, 0.4937, 0.6572], ["Sc", 0.9997, 0.3319, 0.6553], ["O", 0.6837, 0.9113, 0.7444], ["O", 0.668, 0.3566, 0.7427], ["O", 0.7833, 0.3037, 0.8768], ["O", 0.5438, 0.5344, 0.7272], ["La", 0.9521, 0.654, 0.9277], ["Sc", 0.3948, 0.2696, 0.8278], ["O", 0.8403, 0.7697, 0.7557], ["Sc", 0.025, 0.8608, 0.6637], ["O", 0.8367, 0.1667, 0.635], ["Sc", 0.1722, 0.6838, 0.666], ["O", 0.9994, 0.674, 0.6842], ["O", 0.2059, 0.1107, 0.9055], ["O", 0.1588, 0.8516, 0.9216], ["O", 0.1726, 0.0155, 0.6869], ["O", 0.3626, 0.686, 0.743], ["O", 0.015, 0.064, 0.7422], ["O", 0.8337, 0.6646, 0.6381], ["O", 0.3618, 0.9808, 0.8827], ["O", 0.1823, 0.3452, 0.96], ["Sc", 0.1843, 0.6873, 0.7559], ["O", 0.6536, 0.0498, 0.848], ["Sc", 0.494, 0.8486, 0.6587], ["Sc", 0.0119, 0.3622, 0.7157], ["Sc", 0.0431, 0.0974, 0.8219], ["O", 0.8059, 0.2477, 0.7882], ["O", 0.1814, 0.3467, 0.7328]]}, "definitions": "The barrier for holes is the channel's valence edge less the insulator's, and that for electrons is the insulator's conduction edge less the channel's. By our own rule, the glass's valence edge passes over one filled level for every 20 anions, which in oxides usually puts it 0.2 to 0.7 eV under the highest, and with nitrogen can put it further. Its conduction edge passes over up to as many empty levels that are spread over fewer than ten atoms.", "run_times": ["r²SCAN and HSE06 on the channel's crystal (4 atoms): 11 s on 16 vCPUs (Intel Xeon).", "melt, quench and vibrations of the glass with PET-MAD, 6 runs (100 atoms): 1,776 to 2,108 s each on 4 vCPUs (AMD EPYC).", "r²SCAN relaxation of the glass in the DFT code, 6 runs (100 atoms): 140 to 471 s each on 16 vCPUs (AMD EPYC, Intel Xeon).", "levels of the glass in the DFT code, once with HSE06 and twice with dielectric-dependent PBE0, 6 runs (100 atoms): 252 to 599 s each on 16 vCPUs (AMD EPYC, Intel Xeon).", "melt and quench of the insulator on the channel with PET-MAD, 10 runs (287 atoms): 689 to 2,045 s each on 16 vCPUs (AMD EPYC, Intel Xeon).", "r²SCAN relaxation of the stack in the DFT code, 10 runs (377 atoms): 352 to 1,118 s each on 16 vCPUs (AMD EPYC, Intel Xeon)."]}